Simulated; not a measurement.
{"formula": "Cd3As2", "space_group": "I4_1/acd", "property": "a structure, formation energy and energy above competing phases from up to four learned potentials", "method": {"name": "a look by learned potentials, starting from the crystal as relaxed in r²SCAN+rVV10", "program": "UPET 0.3.1; MACE 0.3.16; ASE 3.30", "run_in": "the learned potential PET-MAD", "as_run": ["Learned potentials relaxed the crystal again, with its symmetry kept, so the structure and all values here come from their relaxations and not from DFT's. They give no moments and no gap. This is PET-MAD's structure."], "in_general": "Up to four learned potentials, and not DFT, relax the crystal, its elements and its likeliest competing phases: PET-MAD 1.6 and PET-OMATPES, which learned r²SCAN, and PET-OMat and MACE-MPA-0, which learned PBE. The first that suits it gives the values. None has dispersion or tells magnetic orders apart. For nine in ten dense, nonmagnetic crystals, volume was within 1% of r²SCAN's, and energy above competing phases within 25 meV per atom. ASE relaxes each structure, and our own scripts compare their energies. A gas is taken as a solid, with a fixed correction to r²SCAN's gas in the potentials that learned that functional."}, "notes": ["potential | learned from | space group | volume (Å³ per atom) | formation energy (eV per atom) | height above the lowest mixture (meV per atom) | height above the formula's lowest other listed structure (meV per atom)", "Fixed settings of the potentials' relaxations of a crystal and its competing phases, unless a run says otherwise: BFGS moves the atoms and the cell together, in steps of up to 0.15 Å, until the forces are under 0.003 eV/Å or ten energies in a row lie within 0.04 meV per atom. It stops after 300 steps, or fewer in a cell of over 20 atoms, and has then settled only if its energy moved by under 2 meV per atom in the last fifth of those steps."], "values": {"volume_in_a_learned_potential_at_its_own_relaxed_structure_in_Å³_per_atom": 25.78, "formation_energy_in_a_learned_potential_at_its_own_relaxed_structures_in_eV_per_atom": -0.18, "energy_above_competing_phases_in_a_learned_potential_at_its_own_relaxed_structures_in_meV_per_atom": -51}, "structure": {"origin_choice": 2, "cell": {"a": 12.651, "c": 25.489}, "sites": [["Cd", "32g", 0.1075, 0.1381, 0.3226], ["Cd", "32g", 0.1185, 0.1062, 0.0627], ["Cd", "32g", 0.1197, 0.1106, 0.6978], ["As", "16d", 0, 0.25, 0.2508], ["As", "16e", 0.2387, 0, 0.25], ["As", "32g", 0.0084, 0.0043, 0.627]], "relaxed_in": "r²SCAN+rVV10", "starting_structure": "a measured one from the Crystallography Open Database"}, "notes_on_the_results": {"notes": ["Learned potentials relaxed the crystal again, with its symmetry kept, so the structure and all values here come from their relaxations and not from DFT's. They give no moments and no gap. This is PET-MAD's structure.", "Relaxed Cd₃As₂: space group I4_1/acd, 80 atoms in the primitive cell, 25.78 Å³ per atom, 6.28 g/cm³", "{\"group\": \"I4_1/acd\", \"origin\": 2, \"cell\": {\"a\": 12.694, \"c\": 25.595}, \"sites\": [[\"Cd\", \"32g\", 0.1097, 0.1365, 0.3224], [\"Cd\", \"32g\", 0.116, 0.1049, 0.0622], [\"Cd\", \"32g\", 0.1181, 0.1101, 0.698], [\"As\", \"16d\", 0, 0.25, 0.2516], [\"As\", \"16e\", 0.2384, 0, 0.25], [\"As\", \"32g\", 0.0085, 0.0035, 0.6274]]}", "Neighbours: Cd1 has 4 As (2 at 2.66, 1 at 2.70 and 1 at 3.02 Å) [CdAs₄ tetrahedron, uneven bonds, angles 100 to 118°]. Cd2 has 4 As at 2.61 to 2.99 Å and 3 Cd (1 at 3.26, 1 at 3.28 and 1 at 3.36 Å) [CdAs₄ tetrahedron, uneven bonds, angles 99 to 124°]. Cd3 has 4 As (2 at 2.65, 1 at 2.70 and 1 at 3.03 Å) and 2 Cd at 3.28 and 3.36 Å [CdAs₄ tetrahedron, uneven bonds, angles 97 to 118°]. As1 has 6 Cd (4 at 2.70 and 2 at 2.87 Å). As2 has 6 Cd (2 at 2.61, 2 at 2.65 and 2 at 3.02 Å). As3 has 6 Cd (4 at 2.63 to 2.66 and 2 at 2.99 to 3.03 Å).", "PET-MAD | r²SCAN | I4_1/acd | 25.78 | −0.180 | −51 | −1", "PET-OMATPES | r²SCAN | I4_1/acd | 26.00 | −0.180 | −56 | −1", "PET-OMat | PBE | I4_1/acd | 27.21 | −0.078 | −15 | 0", "MACE-MPA-0 | PBE | I4_1/acd | 27.11 | −0.096 | −28 | −1", "Each potential's energies are on its own scale. It relaxed the elements too, and the listed phases that were likeliest to compete: one compound of another formula and 2 other structures of this formula. In PET-MAD the energy above these competing phases is −51 meV per atom, which is the height above the mixture. The crystal lies within 5 meV per atom of the lowest other listed structure in that potential, which counts as a tie.", "In each potential, the lowest mixture is 80% CdAs (from the Materials Project, space group Pbca) and 20% elemental Cd (space group P6_3/mmc), by atoms. In each potential, the formula's lowest other listed structure is Cd₃As₂ (from the Materials Project, space group P4_2/nmc).", "Relaxing the crystal took 14 steps in PET-MAD, 14 steps in PET-OMATPES (from PET-MAD's result), 23 steps in PET-OMat and 20 steps in MACE-MPA-0."]}, "run_times": {"this_calculation": ["The learned potentials MACE-MPA-0, PET-MAD, PET-OMat and PET-OMATPES, relaxation in each, 8 runs: from 20 s (2 atoms) to 66 s (80 atoms) on 4 vCPUs, summing to 5.3 min."]}}